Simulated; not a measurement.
{"step": "Ir(CO)3* + AlH3Cl* → IrH(CO)3* + AlH2Cl*", "face": "IrAl(110)", "about": "Part of a network of reactions for the thermal atomic layer deposition of IrAl on itself. The slab was cut from the crystal at rev-vdW-DF2's lattice (a = 3.006 Å), and is 6.5 Å thick, with its lowest 50% of atoms held and Al and Ir outermost. In rev-vdW-DF2 it had the lowest surface energy, by only 1 to 3%, of 8 endings of 5 low-index faces that aren't polar, each in its smallest cell, at chemical potentials midway between those of the film's equilibria with its two neighbouring solids. In rev-vdW-DF2's tests of this slab with Cl, CO and an adatom, a finer k-mesh than the energies' moved an energy of adsorption by up to 0.04 eV (2.2%), a wider cell (where the site was the same) by 0.02 eV (1.0%), and more held layers by 0.08 eV (4.1%), where the percentages are of those energies' mean size.", "method": "Plane-wave PAW DFT in our DFT code. rev-vdW-DF2 made the structures and vibrations, from starts that learned potentials proposed, and r²SCAN+rVV10, optB88-vdW and RPBE are single points on those structures. optB88-vdW is close kin to rev-vdW-DF2, so their agreement shows little, and RPBE has no dispersion, so it binds large fragments too weakly. A star marks what is adsorbed. Each fragment is alone in its cell on a clean face, where a film that grows is crowded and rough. Energies are electronic, with no zero-point energy unless they say so. The slab is Al32Ir32, with its lowest 32 atoms held, in a cell of 1.02 nm² by 25 Å, with a dipole correction. Its k-mesh is 2×2 shifted for structures and 3×3 for energies, which are extrapolated from a Gaussian smearing of 0.2 eV. Each energy had a search for lower electronic states. rev-vdW-DF2's also tested for a magnet, and the other methods have spin only where it found one. Wavenumbers are with the slab held still, so by the reduced mass the stretch of a bond to one of its atoms is too low, by up to about half where that atom is much the lighter. Reactants and products are each at their lowest found, and apart, from runs that aren't among those timed here. Atoms count as bonded within 1.22 times the sum of their covalent radii plus 0.1 Å, and hollows of different stacking aren't told apart.", "search": "The learned potential PET-MAD began 36 scans and 80 guesses with the bonds half made, and refined the lowest, which it also tried at 24 other places. Another learned potential climbed from 32 copies of the lowest tops. DFT tried 3 of the lowest paths, and a lower one may exist. Moves between sites and conformers are taken to be faster than the step. One calculator jumped between all these structures, which is the likely cause of any warning on its trajectory's energy.", "known_errors": ["Against 15 barriers of small molecules on Ru, Rh, Ir and NiAl, derived from measurements (three are those of functionals that match molecular beams, one of them RPBE), the mean absolute error was 0.41 eV (46% of the mean size) in rev-vdW-DF2, 0.50 (55%) in r²SCAN+rVV10, 0.35 (39%) in optB88-vdW and 0.16 (18%) in RPBE. On average rev-vdW-DF2 put the 7 from the gas 0.56 eV (77%) too low, the 5 splittings on the surface 0.29 eV (31%) too low and the 3 recombinations 0.28 eV (22%) too high. In rev-vdW-DF2, 29 differences between them of over 0.2 eV (0.87 on average) were 58% off, and 86% had the right sign. So rev-vdW-DF2 missed our pass mark (0.2 eV and 25%, with differences under 50% off and 85% right in sign). RPBE met it. Trends between faces are barely tested. No measured case had a halogen, a precursor or a large ligand, or was on Mo or a silicide.", "In all 26 whole reactions that were checked against tabulated enthalpies (of metal halides, carbonyls and RuO₄), all four methods put the way from the gaseous precursor to the film too far uphill, by a mean 1.6 to 1.9 eV a molecule (47% to 57% of the mean size). Their spread doesn't show this error, and how it's shared among the steps is unknown.", "A random 162 steps were searched again on PET-MAD alone, about three times as hard and from another seed. In rev-vdW-DF2 its top was over 0.1 eV lower (about 14% of a typical barrier) in 24, and that much higher in 11. Only 10 of the lower ones were converged saddles that lead to the products, and those were at most 0.5 eV lower.", "As a test of the program alone, VASP made r²SCAN+rVV10 single points on the same structures for 1099 steps of smaller fragments without spin. Its barriers differed from our DFT code's by a mean 0.004 eV (0.6% of their mean size), and by at most 0.03."], "outcome": "The top is a saddle that was converged on DFT's forces, with a negative curvature along its mode. DFT relaxations from its two sides gave the structures before and after it. Those could stop at 0.05 eV/Å, so either may be a shelf and no true minimum. DFT also followed that first stretch, and its top lies 0.55 eV lower in rev-vdW-DF2, though that is no converged saddle.", "top_above_the_reactants_eV": {"r²SCAN+rVV10": 0.83, "optB88-vdW": 0.83, "RPBE": 0.79}, "reaction_energy_eV": {"rev-vdW-DF2": -0.02, "r²SCAN+rVV10": -0.15, "optB88-vdW": 0.04, "RPBE": -0.22, "range": "0.26 eV, 242% of their mean size (0.19 eV without RPBE)", "signs": "differ"}, "rates": {"about": "By transition-state theory, at kT/h over the highest in free energy of the top and the two sides, with no tunnelling, diffusion or count of equivalent paths. Where two fragments meet, a constant is per site, and is to be multiplied by both coverages. The adsorbate's atoms vibrate harmonically on a rigid slab, with imaginary modes and those under 50 cm⁻¹ raised to that, which understates the entropy of what is loosely bound.", "°C": [200, 300, 400], "forward": {"rev-vdW-DF2_zero_point_change_to_the_top_eV": -0.05, "rev-vdW-DF2_prefactor_over_the_top_at_300_°C_per_s": "7.6e+12", "log10_rate_constant_per_s": {"rev-vdW-DF2": [4.8, 6.2, 7.2], "r²SCAN+rVV10": [4.6, 6.1, 7.1], "optB88-vdW": [4.6, 6.1, 7.1], "RPBE": [5.0, 6.4, 7.4], "range": [0.4, 0.3, 0.3], "range_without_RPBE": [0.2, 0.1, 0.1]}}, "backward": {"rev-vdW-DF2_zero_point_change_to_the_top_eV": -0.03, "rev-vdW-DF2_prefactor_over_the_top_at_300_°C_per_s": "1.3e+12", "log10_rate_constant_per_s": {"rev-vdW-DF2": [3.6, 5.1, 6.2], "r²SCAN+rVV10": [2.1, 3.8, 5.1], "optB88-vdW": [4.1, 5.5, 6.5], "RPBE": [1.7, 3.5, 4.8], "range": [2.4, 2.0, 1.7], "range_without_RPBE": [2.0, 1.7, 1.4]}}}, "in_rev-vdW-DF2": {"apart": {"Ir(CO)3*": "Ir to 2 Al and 2 Ir; C to 1 Ir (×2)", "AlH3Cl*": "Al to 2 Al and 2 Ir; Cl to 1 Al; H to 1 Ir (×2)", "AlH2Cl*": "Al to 2 Al and 2 Ir; H to 1 Ir (×2)", "IrH(CO)3*": "Ir to 2 Al and 2 Ir; C to 1 Ir; H to 1 Ir"}, "along_the_path": {"before": {"eV_against_the_top_on_the_structures_mesh": -0.55, "parting_Al8–H11_Å": 1.69, "forming_Ir1–H11_Å": 3.42, "bonded": "Ir to 1 Al and 2 Ir; C to 1 Ir (×2); Al to 1 Al and 2 Ir; H to 1 Ir (×2); H to 1 Al"}, "top": {"eV_against_the_top_on_the_structures_mesh": 0.0, "parting_Al8–H11_Å": 1.77, "forming_Ir1–H11_Å": 2.06, "bonded": "Ir to 1 Al and 2 Ir; C to 1 Ir (×2); Al to 1 Al and 2 Ir; H to 1 Ir (×2)"}, "after": {"eV_against_the_top_on_the_structures_mesh": -0.64, "parting_Al8–H11_Å": 3.25, "forming_Ir1–H11_Å": 1.62, "bonded": "Ir to 1 Al and 2 Ir; C to 1 Ir (×2); Al to 2 Al and 2 Ir; H to 1 Ir (×2)"}}, "at_the_top": {"bonds_to_the_slab_Å": {"Ir1–Al(s)": [2.52], "Ir1–Ir(s)": [2.75, 3.05], "C2–Ir(s)": [2.03], "C6–Ir(s)": [2.07], "Al8–Ir(s)": [2.53, 2.58], "Al8–Al(s)": [2.66], "H10–Ir(s)": [1.64], "H12–Ir(s)": [1.65]}, "own_bonds_Å": {"Ir1–C2": 2.03, "C2–O3": 1.18, "Ir1–C4": 1.89, "C4–O5": 1.15, "Ir1–C6": 2.05, "C6–O7": 1.19, "Al8–Cl9": 2.1, "Al8–H11": 1.77, "Al8–H12": 1.97}, "bader_charge_e": -0.34, "bader_charges_e": {"Ir1": 0.05, "C2": 0.8, "O3": -1.09, "C4": 0.96, "O5": -1.07, "C6": 0.78, "O7": -1.09, "Al8": 2.15, "Cl9": -0.78}, "work_function_eV": {"clean": 5.22, "with_it": 5.89}, "d_band_centre_of_the_bonded_atoms_when_clean_eV": -1.69, "largest_move_of_a_slab_atom_Å": 0.22, "wavenumbers_cm-1": "275i 35 39 51 64 68 77 80 92 127 178 211 214 223 250 291 380 381 390 407 422 438 475 479 497 544 552 557 736 774 1157 1753 1783 1911 1973 2021", "structure_Å": "Ir1 0.00 0.00 2.08; C2 -2.00 -0.23 1.90; O3 -2.88 -0.32 2.69; C4 0.79 -0.14 3.79; O5 1.28 -0.24 4.82; C6 -0.01 2.05 1.99; O7 -0.13 2.85 2.86; Al8 0.78 -3.49 1.90; Cl9 1.33 -4.03 3.85; H10 0.63 -5.67 1.42; H11 -0.24 -2.04 2.03; H12 2.45 -2.53 1.47; Al(s) 1.20 -0.29 -0.12; Ir(s) 0.18 2.18 -0.06; Ir(s) -1.66 -0.21 -0.10; Al(s) -0.76 -2.62 -0.10; Ir(s) 0.21 -5.07 -0.05; Ir(s) 2.08 -2.71 -0.13"}}, "run_times": ["a search for a fragment's poses with the learned potential PET-MAD (71 atoms): 555 s on 16 vCPUs (AMD EPYC).", "a search for a step's saddles with the learned potential PET-MAD (76 atoms): 2,304 s on 16 vCPUs (AMD EPYC).", "rev-vdW-DF2 search for a saddle and its ends in our DFT code, with the learned potential PET-MAD choosing the steps, 3 runs (76 atoms): 240 to 1,301 s each on 16 vCPUs (AMD EPYC).", "rev-vdW-DF2 relaxation of a slab in our DFT code (64 atoms): 18 s on 16 vCPUs (AMD EPYC).", "rev-vdW-DF2 single point on a slab in our DFT code, with a search for lower electronic states, 3 runs (64 to 76 atoms): 13 to 237 s each on 16 vCPUs (AMD EPYC).", "r²SCAN+rVV10 single point on a slab in our DFT code, with a search for lower electronic states, 2 runs (64 to 76 atoms): 79 to 307 s each on 16 vCPUs (AMD EPYC, Intel Xeon).", "optB88-vdW single point on a slab in our DFT code, with a search for lower electronic states, 2 runs (64 to 76 atoms): 30 to 38 s each on 16 vCPUs (AMD EPYC).", "RPBE single point on a slab in our DFT code, with a search for lower electronic states, 2 runs (64 to 76 atoms): 19 to 42 s each on 16 vCPUs (AMD EPYC).", "searches for saddles and their ends with a learned potential, and not DFT (76 atoms): 23 s on one shared H100.", "rev-vdW-DF2 force constants of an adsorbate by finite differences in our DFT code, 2 runs (76 atoms): 339 to 1,372 s each on 16 vCPUs (AMD EPYC, Intel Xeon)."]}